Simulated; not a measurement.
{"step": "SiFI2* → SiI2* + F*", "face": "CoSi₂(110)", "about": "Part of a network of reactions for the thermal atomic layer deposition of CoSi2 on itself. The slab was cut from the crystal at rev-vdW-DF2's lattice (a = 5.349 Å), and is 7.6 Å thick, with its lowest 60% of atoms held and Co and Si outermost. In rev-vdW-DF2 its surface energy is 16% above that of the lowest face that was tried, (111), at chemical potentials midway between those of the film's equilibria with its two neighbouring solids. In rev-vdW-DF2's tests of this slab with Cl, CO and an adatom, a finer k-mesh than the energies' moved an energy of adsorption by up to 0.03 eV (1.8%), a wider cell (where the site was the same) by 0.02 eV (1.3%), and more held layers by 0.03 eV (1.8%), where the percentages are of those energies' mean size.", "method": "Plane-wave PAW DFT in our DFT code. rev-vdW-DF2 made the structures and vibrations, from starts that learned potentials proposed, and r²SCAN+rVV10, optB88-vdW and RPBE are single points on those structures. optB88-vdW is close kin to rev-vdW-DF2, so their agreement shows little, and RPBE has no dispersion, so it binds large fragments too weakly. A star marks what is adsorbed. Each fragment is alone in its cell on a clean face, where a film that grows is crowded and rough. Energies are electronic, with no zero-point energy unless they say so. The slab is Co30Si60, with its lowest 54 atoms held, in a cell of 1.21 nm² by 25 Å, with a dipole correction. Its k-mesh is 2×2 shifted for structures and 3×3 shifted for energies, which are extrapolated from a Gaussian smearing of 0.2 eV. Each energy had a search for lower electronic states. rev-vdW-DF2's also tested for a magnet, and the other methods have spin only where it found one. Wavenumbers are with the slab held still, so by the reduced mass the stretch of a bond to one of its atoms is too low, by up to about half where that atom is much the lighter. Reactants and products are each at their lowest found, and apart, from runs that aren't among those timed here. Atoms count as bonded within 1.22 times the sum of their covalent radii plus 0.1 Å, and hollows of different stacking aren't told apart.", "search": "The learned potential PET-MAD began 18 scans and 40 guesses with the bonds half made, and refined the lowest, which it also tried at 24 other places. Another learned potential climbed from 32 copies of the lowest tops. DFT tried 2 of the lowest paths, and a lower one may exist. Moves between sites and conformers are taken to be faster than the step. One calculator jumped between all these structures, which is the likely cause of any warning on its trajectory's energy.", "known_errors": ["Against 15 barriers of small molecules on Ru, Rh, Ir and NiAl, derived from measurements (three are those of functionals that match molecular beams, one of them RPBE), the mean absolute error was 0.41 eV (46% of the mean size) in rev-vdW-DF2, 0.50 (55%) in r²SCAN+rVV10, 0.35 (39%) in optB88-vdW and 0.16 (18%) in RPBE. On average rev-vdW-DF2 put the 7 from the gas 0.56 eV (77%) too low, the 5 splittings on the surface 0.29 eV (31%) too low and the 3 recombinations 0.28 eV (22%) too high. In rev-vdW-DF2, 29 differences between them of over 0.2 eV (0.87 on average) were 58% off, and 86% had the right sign. So rev-vdW-DF2 missed our pass mark (0.2 eV and 25%, with differences under 50% off and 85% right in sign). RPBE met it. Trends between faces are barely tested. No measured case had a halogen, a precursor or a large ligand, or was on Mo or a silicide.", "A random 162 steps were searched again on PET-MAD alone, about three times as hard and from another seed. In rev-vdW-DF2 its top was over 0.1 eV lower (about 14% of a typical barrier) in 24, and that much higher in 11. Only 10 of the lower ones were converged saddles that lead to the products, and those were at most 0.5 eV lower.", "As a test of the program alone, VASP made r²SCAN+rVV10 single points on the same structures for 1099 steps of smaller fragments without spin. Its barriers differed from our DFT code's by a mean 0.004 eV (0.6% of their mean size), and by at most 0.03."], "outcome": "The top is a saddle that was converged on DFT's forces, with a negative curvature along its mode. DFT relaxations from its two sides gave the structures before and after it. Those could stop at 0.05 eV/Å, so either may be a shelf and no true minimum.", "top_above_the_reactants_eV": {"rev-vdW-DF2": 0.81, "r²SCAN+rVV10": 0.88, "optB88-vdW": 0.8, "RPBE": 0.73, "range": "0.15 eV, 19% of their mean size (0.08 eV without RPBE)"}, "reaction_energy_eV": {"rev-vdW-DF2": 0.27, "r²SCAN+rVV10": 0.36, "optB88-vdW": 0.28, "RPBE": 0.27, "range": "0.09 eV, 31% of their mean size (0.09 eV without RPBE)", "signs": "agree"}, "rates": {"about": "By transition-state theory, at kT/h over the highest in free energy of the top and the two sides, with no tunnelling, diffusion or count of equivalent paths. Where two fragments meet, a constant is per site, and is to be multiplied by both coverages. The adsorbate's atoms vibrate harmonically on a rigid slab, with imaginary modes and those under 50 cm⁻¹ raised to that, which understates the entropy of what is loosely bound.", "°C": [200, 300, 400], "forward": {"rev-vdW-DF2_zero_point_change_to_the_top_eV": -0.02, "rev-vdW-DF2_prefactor_over_the_top_at_300_°C_per_s": "2.5e+12", "log10_rate_constant_per_s": {"rev-vdW-DF2": [4.0, 5.5, 6.5], "r²SCAN+rVV10": [3.3, 4.9, 6.0], "optB88-vdW": [4.1, 5.5, 6.6], "RPBE": [4.9, 6.2, 7.1], "range": [1.6, 1.3, 1.1], "range_without_RPBE": [0.8, 0.6, 0.6]}}, "backward": {"rev-vdW-DF2_zero_point_change_to_the_top_eV": 0.0, "rev-vdW-DF2_prefactor_over_the_top_at_300_°C_per_s": "1.5e+12", "log10_rate_constant_per_s": {"rev-vdW-DF2": [6.4, 7.4, 8.1], "r²SCAN+rVV10": [6.7, 7.7, 8.3], "optB88-vdW": [6.6, 7.6, 8.3], "RPBE": [7.3, 8.2, 8.8], "range": [0.9, 0.8, 0.7], "range_without_RPBE": [0.3, 0.3, 0.2]}}}, "in_rev-vdW-DF2": {"apart": {"SiFI2*": "Si to 1 Co and 1 Si; I to 1 Co", "F*": "F to 1 Si", "SiI2*": "I to 1 Co (×2); Si to 1 Co and 2 Si"}, "along_the_path": {"before": {"eV_against_the_top_on_the_structures_mesh": -0.76, "parting_F1–Si2_Å": 1.62, "bonded": "Si to 1 Co; I to 1 Co"}, "top": {"eV_against_the_top_on_the_structures_mesh": 0.0, "parting_F1–Si2_Å": 2.16, "bonded": "F to 1 Si; Si to 1 Co and 1 Si; I to 1 Co"}, "after": {"eV_against_the_top_on_the_structures_mesh": -0.39, "parting_F1–Si2_Å": 3.54, "bonded": "F to 2 Si; Si to 1 Co and 1 Si; I to 1 Co"}}, "at_the_top": {"bonds_to_the_slab_Å": {"F1–Si(s)": [1.8], "Si2–Co(s)": [2.16], "Si2–Si(s)": [2.7], "I3–Co(s)": [2.66]}, "own_bonds_Å": {"F1–Si2": 2.16, "Si2–I3": 2.69, "Si2–I4": 2.47}, "bader_charge_e": -0.51, "bader_charges_e": {"F1": -0.89, "Si2": 1.03, "I3": -0.25, "I4": -0.4}, "work_function_eV": {"clean": 5.09, "with_it": 4.88}, "d_band_centre_of_the_bonded_atoms_when_clean_eV": -1.17, "largest_move_of_a_slab_atom_Å": 0.27, "wavenumbers_cm-1": "149i 20 31 44 69 91 104 169 195 250 396 429", "structure_Å": "F1 0.00 0.00 1.54; Si2 1.40 1.55 2.11; I3 2.85 -0.64 2.68; I4 0.41 2.25 4.25; Si(s) 0.82 0.04 -0.06; Co(s) 1.51 2.26 0.07; Co(s) 2.74 -1.24 0.09"}}, "run_times": ["a search for a fragment's poses with the learned potential PET-MAD (94 atoms): 672 s on 16 vCPUs (AMD EPYC).", "a search for a step's saddles with the learned potential PET-MAD (94 atoms): 1,628 s on 16 vCPUs (Intel Xeon).", "rev-vdW-DF2 search for a saddle and its ends in our DFT code, with the learned potential PET-MAD choosing the steps (94 atoms): 604 s on 16 vCPUs (AMD EPYC).", "rev-vdW-DF2 relaxation of a slab in our DFT code (90 atoms): 25 s on 16 vCPUs (AMD EPYC).", "rev-vdW-DF2 single point on a slab in our DFT code, with a search for lower electronic states, 3 runs (90 to 94 atoms): 59 to 470 s each on 16 vCPUs (AMD EPYC, Intel Xeon).", "r²SCAN+rVV10 single point on a slab in our DFT code, with a search for lower electronic states, 2 runs (90 to 94 atoms): 132 to 381 s each on 16 vCPUs (AMD EPYC, Intel Xeon).", "optB88-vdW single point on a slab in our DFT code, with a search for lower electronic states, 2 runs (90 to 94 atoms): 76 to 154 s each on 16 vCPUs (Intel Xeon).", "RPBE single point on a slab in our DFT code, with a search for lower electronic states, 2 runs (90 to 94 atoms): 38 to 70 s each on 16 vCPUs (AMD EPYC, Intel Xeon).", "searches for saddles and their ends with a learned potential, and not DFT (94 atoms): 16 s on one shared H100.", "rev-vdW-DF2 force constants of an adsorbate by finite differences in our DFT code (94 atoms): 392 s on 16 vCPUs (AMD EPYC)."]}